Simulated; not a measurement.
{"property": "core-level binding energies and their shifts (XPS)", "surface": "bare amorphous InGaZnO₄", "species": "SiH3(NMe2) ((dimethylamino)silane), after a reaction on the surface. It is split into C2H8NSi (bonded to the surface's O and Zn) and H (bonded to the surface's Ga). Within the adsorbate 1 Si–H bond opened. Within the slab 1 Ga–O bond opened.", "structure_from": "r²SCAN+rVV10 in our DFT code relaxed it, after a search with a learned potential. That search was for the whole adsorbate and met this product on the way, so other products may lie lower, and the barrier to it wasn't calculated. In that functional it lies at -3.24 eV from the clean slab and the free adsorbate.", "series": ["Core levels of the products of the adsorption of the dimethylaminosilanes on bare amorphous InGaZnO₄, changing the number of amino groups", "Core levels of the products of the adsorption of the monoaminosilanes on bare amorphous InGaZnO₄, changing the amino group"], "slab": "The slab was cut from a glass that the learned potential PET-MAD-S 1.6 quenched from the melt, and that r²SCAN+rVV10 relaxed to zero stress. Its lower part is held, and carries three split water molecules. That potential placed the water, and annealed the slab, and r²SCAN+rVV10 then chose among several forms. Here its cell has 51 O, 12 Zn, 12 In, 12 Ga, 15 H, Si, 2 C and N in all, on 1.16 nm², which makes 0.86 of the added species per nm². This is one patch of 1.2 nm² of one glass, whose sites differ from each other and from other patches'.", "definition": "A binding energy is the energy that takes one electron out of that atom's core shell, with the other electrons relaxed and the nuclei held, as in the main line of an X-ray photoelectron spectrum (XPS). It counts from the clean face's vacuum level, with the substrate's own lines held where they are on the clean face, as spectra are aligned in practice. A measured spectrum counts from the sample's Fermi level, and so lies several eV lower, so it's the distances between the lines here, the substrate's included, that compare with one. A shift is this line less the other, so that a positive one is a higher binding energy. Its initial-state part is the change in the depth of the shell's Kohn–Sham level without a hole, and its final-state part is the rest, which is negative where the hole is better screened. Satellites, multiplets and vibrations are left out.", "method": "Plane-wave PAW DFT in VASP 6.6.1, in r²SCAN, HSE06 and PBEsol, all on that one structure, with a cutoff of 450 eV, real-space projectors, Gaussian smearing of 0.05 eV, the Γ point, and the Coulomb kernel cut off across the vacuum. The PAW files are O, Zn, In_d, Ga_d, H, Si_GW, C and N_GW. Each energy is the difference of two self-consistent total energies, with and without the hole (ΔSCF). The hole is spherical and has no spin, and the rest of the core is frozen. The runs have no spin. The electron leaves the slab. Our own classical correction turns the thin slab, with a hole in every cell, into a thick solid with one hole. It treats the hole as a charge in a layered dielectric (after Komsa and Pasquarello, Phys. Rev. Lett. 110, 095505, 2013), whose permittivity is the slab's own answer to a field in r²SCAN. With a hole the bands' fillings are held, with few or no empty bands, so VASP's warnings of too few bands and of their order are expected. The energy is minimised until a step gains under 3 meV, or for at most 16 steps (twice, if those still gain over 30), in PBEsol from the ground state's orbitals, and then in each other functional from the last one's. That aims at the state which grows out of the ground state, though where the hole pulls an empty level down, electrons can drift into it. Charges are Bader's, from critic2, and count the hole's own. They're only a rough guide to a shift, since a hole makes its atom's basin swell, and the border between two atoms of one element moves easily. So a species' gain of Bader electrons overstates what the hole draws from the slab, most of all where its atom is bonded to the surface. A bond here is a distance within about 0.4 Å of the sum of two covalent radii. For H that is 0.3 Å, so a line's fragment may be named without an H that bridges to the surface.", "scale": "The calculation gives only differences, so each functional is made to match one measured line of each element, which no shift depends on: Si 2p3/2 at 107.1 eV in SiH4 gas (our estimate from the 107.3 eV that Ozaki et al., 2016 give for Si 2p, which we take for the doublet's centre); N 1s at 405.52 eV in NH3 gas (as given by Jana and Herbert, 2023); C 1s at 290.84 eV in CH4 gas (as given by Wang and Chong, 2025); Zn 2p3/2 at 1021.8 eV from the Fermi level in zinc (as given by the X-Ray Data Booklet), with HSE06 made to match r²SCAN on ZnMe2 gas instead; O 1s at 539.9 eV in H2O gas (as given by Ozaki et al., 2016); Ga 2p3/2 at 1116.4 eV from the Fermi level in gallium (as given by the X-Ray Data Booklet), with HSE06 made to match r²SCAN on GaMe3 gas instead; In 3d5/2 at 443.9 eV from the Fermi level in indium (as given by the X-Ray Data Booklet), with HSE06 made to match r²SCAN on InMe3 gas instead. ", "known_errors": "Our lab check was on OH, water and small molecules on oxides, half of them on TiO₂. r²SCAN missed 14 measured shifts between two lines of one element in one sample by 0.30 eV on average, or 11% of their mean size (HSE06 by 0.31 eV and PBEsol by 0.29 eV), and by 1.1 at most, and had the right sign in 14 of the 14 of 0.2 eV or more. It missed 4 distances between lines of unlike elements by 0.34 eV on average, or 0.16% (HSE06 by 0.26 eV and PBEsol by 0.53 eV), and by 0.5 at most. That met our own marks. It had no case like this one, with such a species on this sort of substrate, so these values' errors may be larger. The scale of Zn, Ga and In is set in a metallic crystal, and carries over to other materials less well. On such scales r²SCAN's binding energies of gases were off from measurements by -0.1 to +0.1 eV for Sn, -1.2 to -0.3 eV for Ti, -1.1 to -0.3 eV for Cr, +0.3 to +0.4 eV for Fe and +0.2 to +0.9 eV for Co (at most 0.3%), and no other element was tested. A distance between such a line and another element's has that error too, and shifts between like compounds should be surer. On the molecules by which we chose the PAW files, r²SCAN's shifts differed on average from those of all-electron PySCF, whose whole core relaxes, by 0.18 eV for Si (7%; 6 molecules; 0.11 eV in the final-state part alone), 0.04 eV for N (1%; 8 molecules; 0.02 eV in the final-state part alone), 0.05 eV for C (1%; 10 molecules; 0.03 eV in the final-state part alone), 0.14 eV for Zn (6%; 3 molecules; 0.29 eV in the final-state part alone), 0.03 eV for O (2%; 8 molecules; 0.05 eV in the final-state part alone), 0.04 eV for Ga (2%; 4 molecules; 0.29 eV in the final-state part alone) and 0.04 eV for In (2%; 3 molecules; 0.08 eV in the final-state part alone). In tests on a few insulators and semiconductors, a line moved by 0.03 eV on average and 0.16 at most with the holes twice as far apart, at the same coverage (21 holes, in PBEsol); by 0.03 eV on average and 0.10 at most with a thicker slab (9 holes, in PBEsol); by 0.01 eV on average and 0.08 at most with a finer k-mesh (15 holes, in PBEsol); by 0.03 eV on average and 0.13 at most with a cutoff of 600 eV and exact projectors (9 holes, in r²SCAN). Between our thin slabs of one compound, the distance of the substrate's own lines from each other varies by up to about 0.4 eV (0.7 in SrTiO₃). No shift of a surface species from a free molecule was checked against measurements, and such a one also has the error of the face's vacuum level. The lines are for this coverage, and include the field of the species in the other cells. In three PBEsol tests outside metals, a quarter of the coverage moved a line by 0.14 to 0.37 eV, or 14 to 27% of the species' change to the vacuum level. A line also depends on its structure: bonds 0.02 Å shorter moved one molecule's Hf 4f by 0.22 eV.", "substrate": {"about": "Its own lines are of a hole on one atom near the clean slab's middle, which is only 5 Å under its outermost atoms, moved by their initial-state shifts to the mean of that element's atoms there.", "binding_energy_eV": {"In 3d5/2": {"r²SCAN": 450.38, "HSE06": 450.5, "PBEsol": 450.19}, "Ga 2p3/2": {"r²SCAN": 1123.01, "HSE06": 1123.15, "PBEsol": 1122.76}, "Zn 2p3/2": {"r²SCAN": 1027.16, "HSE06": 1027.3, "PBEsol": 1027.0}, "O 1s": {"r²SCAN": 536.04, "HSE06": 536.05, "PBEsol": 536.09}}, "standard_deviation_of_those_atoms'_levels_in_r²SCAN_eV": {"In": 0.25, "Ga": 0.2, "Zn": 0.23, "O": 0.27}, "electronic_permittivity_in_the_slab's_middle_in_r²SCAN": 4.2, "change_of_the_vacuum_level_from_the_clean_face's_in_r²SCAN_eV": -0.87}, "lines": [{"line": "Si 2p3/2", "atom": "Si1", "which_is": "Si in C2H8NSi, bonded to 2 H and N, and to O of the surface", "atoms_like_it_with_itself": 1, "bond_lengths_ang": {"H": [1.48, 1.49], "N": [1.82], "surface O": [1.6]}, "height_over_the_clean_face's_outermost_heavy_atom_ang": 1.2, "binding_energy_eV": {"r²SCAN": 107.51, "HSE06": 107.6, "PBEsol": 107.37}, "shifts": [{"from": "free SiH3(NMe2)'s Si bonded to 3 H and N", "eV": {"r²SCAN": 0.8, "HSE06": 0.87, "PBEsol": 0.69}, "initial-state_part_in_r²SCAN_eV": 1.87, "final-state_part_in_r²SCAN_eV": -1.07}], "in_r²SCAN": {"bader_charge_without_and_with_the_hole_e": [2.88, 2.41], "species'_gain_of_bader_electrons_with_the_hole": 0.32, "correction_for_the_hole's_images_already_included_eV": 3.01}}, {"line": "N 1s", "atom": "N2", "which_is": "N in C2H8NSi, bonded to 2 C and Si, and to Zn of the surface", "atoms_like_it_with_itself": 1, "bond_lengths_ang": {"C": [1.48, 1.5], "Si": [1.82], "surface Zn": [2.09]}, "height_over_the_clean_face's_outermost_heavy_atom_ang": 0.4, "binding_energy_eV": {"r²SCAN": 405.52, "HSE06": 405.62, "PBEsol": 405.59}, "shifts": [{"from": "free SiH3(NMe2)'s N bonded to 2 C and Si", "eV": {"r²SCAN": 1.18, "HSE06": 1.26, "PBEsol": 1.08}, "initial-state_part_in_r²SCAN_eV": 2.66, "final-state_part_in_r²SCAN_eV": -1.48}], "in_r²SCAN": {"bader_charge_without_and_with_the_hole_e": [-1.45, -1.3], "species'_gain_of_bader_electrons_with_the_hole": 0.22, "correction_for_the_hole's_images_already_included_eV": 2.94}}, {"line": "C 1s", "atom": "C3", "which_is": "C in C2H8NSi, bonded to 3 H and N", "atoms_like_it_with_itself": 1, "bond_lengths_ang": {"H": [1.09, 1.09, 1.1], "N": [1.5]}, "height_over_the_clean_face's_outermost_heavy_atom_ang": 1.1, "binding_energy_eV": {"r²SCAN": 291.84, "HSE06": 291.92, "PBEsol": 291.73}, "shifts": [{"from": "free SiH3(NMe2)'s C bonded to 3 H and N", "eV": {"r²SCAN": 0.29, "HSE06": 0.37, "PBEsol": 0.2}, "initial-state_part_in_r²SCAN_eV": 1.48, "final-state_part_in_r²SCAN_eV": -1.19}], "in_r²SCAN": {"bader_charge_without_and_with_the_hole_e": [0.26, -0.82], "species'_gain_of_bader_electrons_with_the_hole": 0.14, "correction_for_the_hole's_images_already_included_eV": 3.01}}, {"line": "C 1s", "atom": "C4", "which_is": "C in C2H8NSi, bonded to 3 H and N", "atoms_like_it_with_itself": 1, "bond_lengths_ang": {"H": [1.09, 1.09, 1.09], "N": [1.48]}, "height_over_the_clean_face's_outermost_heavy_atom_ang": 0.7, "binding_energy_eV": {"r²SCAN": 292.09, "HSE06": 292.19, "PBEsol": 291.93}, "shifts": [{"from": "free SiH3(NMe2)'s C bonded to 3 H and N", "eV": {"r²SCAN": 0.54, "HSE06": 0.64, "PBEsol": 0.4}, "initial-state_part_in_r²SCAN_eV": 1.92, "final-state_part_in_r²SCAN_eV": -1.38}], "in_r²SCAN": {"bader_charge_without_and_with_the_hole_e": [0.35, -0.79], "species'_gain_of_bader_electrons_with_the_hole": 0.15, "correction_for_the_hole's_images_already_included_eV": 2.94}}, {"line": "Zn 2p3/2", "atom": "Zn5", "which_is": "surface Zn bonded to 3 O, and to N of the species", "atoms_like_it_with_itself": 1, "bond_lengths_ang": {"O": [1.92, 1.94, 2.05], "species N": [2.09]}, "height_over_the_clean_face's_outermost_heavy_atom_ang": -1.6, "binding_energy_eV": {"r²SCAN": 1027.28, "HSE06": 1027.41, "PBEsol": 1027.15}, "shifts": [{"from": "the substrate's own line", "eV": {"r²SCAN": 0.12, "HSE06": 0.12, "PBEsol": 0.15}, "initial-state_part_in_r²SCAN_eV": 0.07, "final-state_part_in_r²SCAN_eV": 0.05}], "in_r²SCAN": {"bader_charge_without_and_with_the_hole_e": [1.28, 1.86], "correction_for_the_hole's_images_already_included_eV": 2.66}}, {"line": "O 1s", "atom": "O6", "which_is": "surface O bonded to Ga, and to Si of the species", "atoms_like_it_with_itself": 1, "bond_lengths_ang": {"Ga": [1.82], "species Si": [1.6]}, "height_over_the_clean_face's_outermost_heavy_atom_ang": 0.4, "binding_energy_eV": {"r²SCAN": 537.21, "HSE06": 537.2, "PBEsol": 537.22}, "shifts": [{"from": "the substrate's own line", "eV": {"r²SCAN": 1.17, "HSE06": 1.15, "PBEsol": 1.13}, "initial-state_part_in_r²SCAN_eV": 0.11, "final-state_part_in_r²SCAN_eV": 1.06}], "in_r²SCAN": {"bader_charge_without_and_with_the_hole_e": [-1.5, -0.84], "correction_for_the_hole's_images_already_included_eV": 2.91}}, {"line": "Ga 2p3/2", "atom": "Ga7", "which_is": "surface Ga bonded to H and 3 O", "atoms_like_it_with_itself": 1, "bond_lengths_ang": {"H": [1.53], "O": [1.84, 1.86, 1.91]}, "height_over_the_clean_face's_outermost_heavy_atom_ang": -1.9, "binding_energy_eV": {"r²SCAN": 1122.96, "HSE06": 1123.03, "PBEsol": 1122.74}, "shifts": [{"from": "the substrate's own line", "eV": {"r²SCAN": -0.05, "HSE06": -0.13, "PBEsol": -0.02}, "initial-state_part_in_r²SCAN_eV": -0.12, "final-state_part_in_r²SCAN_eV": 0.07}], "in_r²SCAN": {"bader_charge_without_and_with_the_hole_e": [1.59, 1.97], "correction_for_the_hole's_images_already_included_eV": 2.61}}], "agreement_of_the_functionals": {"shifts_whose_sign_they_agree_on": 6, "shifts_whose_sign_they_disagree_on": 0, "other_shifts_within_0.1_eV_of_zero_in_one_or_more": 1, "their_mean_span": "0.14 eV, or 23% of the shifts' mean size"}, "clean_face's_top_atoms'_binding_energies_in_r²SCAN_eV": ["Ga bonded to 4 O, 2.5 Å deep: 1122.68", "Ga bonded to 4 O, 1.2 Å deep: 1123.17", "Zn bonded to 3 O, 3.0 Å deep: 1027.48", "Zn bonded to 3 O, 1.9 Å deep: 1028.13", "O bonded to Ga and In, 0.0 Å deep: 535.19", "O bonded to 2 Ga and Zn, 3.1 Å deep: 536.43", "O bonded to Zn and 2 Ga, 0.9 Å deep: 537.14", "O bonded to Ga, Zn and In, 2.0 Å deep: 536.06", "O bonded to Ga, Zn and In, 2.1 Å deep: 536.50", "O bonded to 3 Ga, 2.8 Å deep: 535.98", "O bonded to 3 Ga, 1.5 Å deep: 537.15", "O bonded to 2 Ga, 0.4 Å deep: 535.70"], "structure": {"about": "In Å, with z along the outward normal. The atoms with lines are numbered, and the rest of the species and the slab's nearest atoms follow.", "cell_ang": [[10.829, 0.0, 0.0], [0.318, 10.751, 0.0], [0.0, 0.0, 24.0]], "atoms": ["Si1 0.00 0.00 0.00", "N2 1.02 1.30 -0.77", "C3 0.68 2.61 -0.14", "C4 2.46 1.02 -0.51", "Zn5 0.84 1.75 -2.80", "O6 -0.12 -1.36 -0.83", "Ga7 -1.85 0.09 -3.07", "H 0.68 -0.22 1.30", "H -1.30 0.67 0.19", "H 1.36 3.38 -0.51", "H 0.77 2.55 0.95", "H -0.34 2.89 -0.40", "H 3.09 1.73 -1.06", "H 2.68 1.12 0.56", "H 2.71 0.00 -0.80", "H -2.65 0.03 -1.76", "Ga 0.25 -2.23 -2.38", "O -0.94 1.61 -3.52", "O -2.78 -0.42 -4.60", "O -0.60 -1.25 -3.60", "O 1.21 3.62 -3.18", "O 2.20 0.51 -3.72", "Zn 3.28 -1.02 -2.93", "Zn 4.22 1.38 -3.55", "O 2.12 -2.27 -2.34", "Ga -1.41 -1.47 -5.39", "O 3.19 5.52 -1.20", "O 4.03 3.21 -3.50", "O 4.94 -0.26 -2.90", "Zn -4.63 -0.50 -4.30", "Ga 1.72 0.29 -5.49", "O 0.70 6.64 -2.64", "In 2.49 3.76 -4.89", "O 1.82 2.06 -6.04", "In -1.71 2.94 -4.94", "Ga 0.13 5.09 -3.49"]}, "run_times": ["the ground state of a slab in VASP, in PBEsol and then r²SCAN and then HSE06, with its answer to a field (106 atoms): 2,108 s on 16 vCPUs (AMD EPYC).", "a core hole of a slab in VASP, in PBEsol and then r²SCAN and then HSE06, 7 runs (106 atoms): 684 to 1,561 s each on 16 vCPUs (AMD EPYC, Intel Xeon)."]}